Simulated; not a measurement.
{"formula": "LaRhSi2", "space_group": "Cmcm", "property": "orbital make-up of the electronic states", "method": {"name": "r²SCAN, with Löwdin's projections of the states", "program": "our DFT code", "known_error": "In our tests on 61 crystals, our DFT code and VASP agreed within 0.05 eV on a centre and 1 point on a share nine times in ten, but another choice of orbitals often changes a share by 10 to 60% of itself, and typically moves a centre by 0.1 eV, or by 0.3 for an early metal's d and 0.7 for a metal's p."}, "notes": ["Our DFT code projects the states on free atoms' orbitals, made orthogonal by Löwdin's method, and our own script averages over energy, so counts and shares are approximate.", "A shell's centre is the mean energy of the middle 80% of its filled states, over all its element's atoms, and its marks are the means around their 10% and 90% points. Its count includes its share of the bonds, so a formally empty shell has one too.", "Energies are from the Fermi level, and states are counted down to −12 eV, or −17 for La 5d and Si 3p. A shell may have gaps between its marks, so its centre is a mean and needn't be a level. Weight in a distant band can pull a mark far out, and the centre too.", "Densities of states are of both spins, and are converged to about 5%, except beside narrow peaks and in dips. Those at the Fermi level are averaged over about 0.1 eV, so beside a steep edge they take in its tail.", "The rest of the states lies in shells that aren't named, such as most elements' outer s, or in no orbital, as between the atoms. Most metals' empty p shells aren't projected on, so their neighbours' counts and shares take in part of that weight.", "The d shell of La is wide enough to take in part of the neighbours' states, so its weight in the filled states and at the Fermi level can be too high.", "The f shell of La is empty in the free atom, so its count is mixed in from other states, and its weight in the filled states and at the Fermi level depends much on the projection."], "structure": {"cell": {"a": 4.339, "b": 16.952, "c": 4.204}, "sites": [["La", "4c", 0, 0.1058, 0.25], ["Rh", "4c", 0, 0.3192, 0.25], ["Si", "4c", 0, 0.4598, 0.25], ["Si", "4c", 0, 0.7505, 0.25]], "relaxed_in": "r²SCAN", "starting_structure": "a calculated one from the Open Quantum Materials Database"}, "values": {"filled_shells": {"La 5d": {"electrons_per_atom": 2.2, "centre_eV": -2.57, "lower_mark_eV": -8.0, "upper_mark_eV": -0.3}, "La 4f": {"electrons_per_atom": 0.2, "centre_eV": -1.85, "lower_mark_eV": -5.6, "upper_mark_eV": -0.2}, "Rh 4d": {"electrons_per_atom": 8.4, "centre_eV": -3.0, "lower_mark_eV": -5.1, "upper_mark_eV": -1.2}, "Si 3p": {"electrons_per_atom": 2.8, "centre_eV": -3.2, "lower_mark_eV": -7.5, "upper_mark_eV": -0.6}}, "states_at_the_fermi_level_per_eV_per_atom": 0.48, "mean_states_per_eV_per_atom_in_ranges_from_the_fermi_level": {"−1.5 to 0 eV": 0.64, "−0.3 to 0 eV": 0.55, "0 to 0.3 eV": 0.44, "0 to 1.5 eV": 0.35}, "shares_at_the_fermi_level_percent": {"Si 3p": 33, "La 5d": 32, "Rh 4d": 21, "La 4f": 4, "the rest": 10}, "states_at_the_fermi_level_per_eV_per_atom_of_its_element": {"La 5d": 0.61, "La 4f": 0.078, "Rh 4d": 0.41, "Si 3p": 0.32}}, "ground_state": {"method": "r²SCAN", "program": "our DFT code", "energy_above_hull_meV_per_atom": 5, "magnetic_order": "none"}, "notes_on_the_results": {"notes": ["Within 1.5 eV of the Fermi level the density of states, per eV and atom and averaged over about 0.1 eV, is highest (0.71) at −0.55 eV. Within 1.5 eV of the Fermi level it is lowest (0.26) at +1.20 eV."]}, "run_times": {"this_property": ["Our DFT code, r²SCAN single point with density of states (8 atoms, 9×9×9 k-mesh, 16×16×16 k-mesh for the density of states): 43 s on 16 vCPUs (AMD EPYC)."]}}